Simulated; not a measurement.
{"formula": "As2SeS2", "space_group": "P2_1/c", "property": "large polarons", "method": {"name": "r²SCAN+rVV10, by Fröhlich's model and Feynman's solution of it, from the band masses, the Born charges and the vibrations at Γ, with the response to a field in r²SCAN", "program": "dft", "known_error": "In our tests on six simple semiconductors and halides, the electrons' coupling lay within 20% of the value that follows from measurements in five (listed by Devreese, arXiv:cond-mat/0004497) and was half of it in CuCl (whose measured phonon we took from memory), and holes, edges of d or f bands and compounds of Pb, Bi or Po weren't tested."}, "notes": ["Spin–orbit coupling is left out. Where an edge is made of the levels of As or Se, other than s levels, it can change that carrier's mass severalfold, and the other values change with the mass.", "Masses are in electron masses, at the polar phonons' energy from each band edge, and α is the Fröhlich coupling. The model leaves out short-range forces, which can trap a carrier whatever its α.", "Here k is in the reciprocal vectors of the cell that is given.", "The remaining notes are on the crystal's structure and ground state.", "The gap in r²SCAN+rVV10 is typically 20 to 30% too narrow, by our tests."], "caution": "Some of these results are doubtful; see the notes after them.", "structure": {"cell": {"a": 4.483, "b": 9.458, "c": 11.921, "beta": 107.48}, "sites": [["As", "4e", 0.053, 0.1288, 0.2785], ["As", "4e", 0.2881, 0.673, 0.9833], ["Se", "4e", 0.1802, 0.0825, 0.6633], ["S", "4e", 0.0602, 0.7044, 0.5987], ["S", "4e", 0.3688, 0.6313, 0.3831]], "relaxed_in": "r²SCAN+rVV10", "starting_structure": "a calculated one from the Alexandria database"}, "values": {"electron_frohlich_coupling": 0.691, "electron_polaron_binding_meV": 18, "electron_polaron_mass_m_e": 0.66, "hole_frohlich_coupling": 0.733, "hole_polaron_binding_meV": 19, "hole_polaron_mass_m_e": 0.81, "mean_longitudinal_polar_phonon_meV": 26}, "ground_state": {"method": "r²SCAN+rVV10", "program": "dft", "energy_above_hull_meV_per_atom": 20, "magnetic_order": "none"}, "notes_on_the_results": {"notes": ["ε∞ is 8.29 and ε₀ is 11.8, and 1/ε∞ − 1/ε₀, as a mean over directions, is 0.0350. The longitudinal polar modes that screen most lie between 12 and 45 meV. One mean stands for them only roughly.", "Electrons, at Γ: the conductivity mass is 0.57, and α uses ⟨√m⟩² = 0.66. Summed over the polar modes, α is 0.69, and with a mean phonon of 26 meV the length √(ħ/2mω) is 15.0 Å. The polaron is bound by 17.9 meV, and its mass is 0.66. With the band's anisotropy, the coupling is taken to add to the polaron's mass as α = 0.81 would in a round band. By direction and band, the masses run from about 0.28 to 1.2 or more, so one mass stands for them only roughly.", "Holes, at the zone-boundary point k = (0.5, 0, 0): the conductivity mass is 0.70, and α uses ⟨√m⟩² = 0.78. Summed over the polar modes, α is 0.73, and with a mean phonon of 25 meV the length √(ħ/2mω) is 13.9 Å. The polaron is bound by 18.7 meV, and its mass is 0.81. With the band's anisotropy, the coupling is taken to add to the polaron's mass as α = 0.85 would in a round band. By direction and band, the masses run from about 0.38 to 1.6 or more, so one mass stands for them only roughly. Another valley at a point near k = (0.2, 0, −0.46), 0.05 eV further from the gap, is left out.", "With so narrow a calculated gap, ε∞ and a light band's mass can be far off, and the polarons' values with them.", "The remaining notes are on the crystal's structure and ground state.", "The crystal lies 20 meV per atom above another structure of this formula, one from our own calculations in space group P2_1/c too but with its atoms arranged differently."]}, "run_times": {"this_property": ["r²SCAN+rVV10 finite-difference Γ-point phonons with their ground state (20 atoms, 48 k-points): 5.9 min on 16 vCPUs (AMD EPYC).", "r²SCAN DFPT permittivity and Born charges with their ground state (20 atoms, 48 k-points, further k-points of its own for the field's response): 6 s on one H100 GPU.", "r²SCAN+rVV10 single point with band energies, 5 runs (20 atoms, 20 k-points): from 9 s (bands at 15 k-points) to 39 s (bands at 105 k-points) on 16 vCPUs (AMD EPYC), summing to 97 s.", "Together these used 2.0 vCPU-hours and 6 s of an H100."]}}